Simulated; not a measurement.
{"formula": "BaCuP", "space_group": "P6_3/mmc", "property": "orbital make-up of the electronic states", "method": {"name": "r²SCAN, with Löwdin's projections of the states", "program": "our DFT code", "known_error": "In our tests on 61 crystals, our DFT code and VASP agreed within 0.05 eV on a centre and 1 point on a share nine times in ten, but another choice of orbitals often changes a share by 10 to 60% of itself, and typically moves a centre by 0.1 eV, or by 0.3 for an early metal's d and 0.7 for a metal's p."}, "notes": ["Our DFT code projects the states on free atoms' orbitals, made orthogonal by Löwdin's method, and our own script averages over energy, so counts and shares are approximate.", "A shell's centre is the mean energy of the middle 80% of its filled states, over all its element's atoms, and its marks are the means around their 10% and 90% points. Its count includes its share of the bonds, so a formally empty shell has one too.", "Energies are from the Fermi level, and states are counted down to −12 eV, or −17 for Ba 5p and P 3p. A shell may have gaps between its marks, so its centre is a mean and needn't be a level. Weight in a distant band can pull a mark far out, and the centre too.", "Densities of states are of both spins, and are converged to about 5%, except beside narrow peaks and in dips. Those at the Fermi level are averaged over about 0.1 eV, so beside a steep edge they take in its tail.", "The rest of the states lies in shells that aren't named, such as most elements' outer s, or in no orbital, as between the atoms. Most metals' empty p shells aren't projected on, so their neighbours' counts and shares take in part of that weight.", "The empty d shell of Ba is projected on for the shares, and not for the counts.", "The d shell of Ba is wide enough to take in part of the neighbours' states, so its weight at the Fermi level can be too high.", "These states are calculated without spin–orbit coupling, which would split Ba 5p.", "The remaining notes are on the crystal's structure and ground state.", "A crystal with this formula and space group has been made, but this one began from another, predicted structure, and needn't have the same arrangement of atoms."], "caution": "The crystal's structure or ground state is in some doubt; see the notes after the results.", "values": {"filled_shells": {"Ba 5p": {"electrons_per_atom": 6.0, "centre_eV": -13.89, "lower_mark_eV": -14.3, "upper_mark_eV": -12.9}, "Cu 3d": {"electrons_per_atom": 9.8, "centre_eV": -3.22, "lower_mark_eV": -4.0, "upper_mark_eV": -2.1}, "P 3p": {"electrons_per_atom": 4.7, "centre_eV": -2.89, "lower_mark_eV": -4.9, "upper_mark_eV": -1.2}}, "states_at_the_fermi_level_per_eV_per_atom": 0.077, "mean_states_per_eV_per_atom_in_ranges_from_the_fermi_level": {"−1.5 to 0 eV": 0.33, "−0.3 to 0 eV": 0.052, "0 to 0.3 eV": 0.22, "0 to 1.5 eV": 0.43}, "shares_at_the_fermi_level_percent": {"Ba 5d": 56, "P 3p": 20, "Cu 3d": 7, "the rest": 17}, "states_at_the_fermi_level_per_eV_per_atom_of_its_element": {"Ba 5d": 0.13, "Cu 3d": 0.015, "P 3p": 0.045}}, "structure": {"cell": {"a": 4.182, "c": 18.443}, "sites": [["Ba", "2a", 0, 0, 0], ["Ba", "2b", 0, 0, 0.25], ["Cu", "4f", "1/3", "2/3", 0.1248], ["P", "4f", "1/3", "2/3", 0.6249]], "relaxed_in": "r²SCAN", "starting_structure": "a calculated one from the Open Quantum Materials Database"}, "ground_state": {"method": "r²SCAN", "program": "our DFT code", "energy_above_hull_meV_per_atom": 0, "magnetic_order": "none"}, "notes_on_the_results": {"notes": ["Within 1.5 eV of the Fermi level the density of states, per eV and atom and averaged over about 0.1 eV, is highest (1.17) at −1.45 eV. Within 1.5 eV of the Fermi level it is lowest (0.044) at −0.10 eV.", "The remaining notes are on the crystal's structure and ground state.", "The ground state's bands, in r²SCAN, touch or overlap only slightly, and that functional can close a real gap."]}, "run_times": {"this_property": ["Our DFT code, r²SCAN single point with density of states, 2 runs (12 atoms, 300 k-points, 1,296-point k-mesh for the density of states): 18 to 22 s each on 16 vCPUs (AMD EPYC).", "Of these, the runs added for the analysis of the shells (methods run: r²SCAN) used 5.9 vCPU-minutes.", "Of these, the runs added for the analysis of the Fermi level (methods run: r²SCAN) used 4.8 vCPU-minutes.", "A calculation may also rest on runs that weren't added for it."]}}